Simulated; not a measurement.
{"formula": "Sc5Se7", "space_group": "C2/m", "property": "electric field gradients and quadrupole couplings", "method": {"name": "r²SCAN", "program": "dft", "known_error": "In our tests on 74 crystals, 83 quadrupole couplings of various elements lay typically 10% from the measured ones, and within 25% four times in five, though small ones can be far off."}, "notes": ["The gradients are for atoms at rest. Vzz is the tensor's principal value of largest size. A coupling is the size of eQVzz/h, for the isotope's tabulated quadrupole moment Q (Stone, IAEA, INDC(NDS)-0833, 2021). A site's number counts its element's sites in the structure's order."], "caution": "Some of these results are doubtful; see the notes after them.", "structure": {"cell": {"a": 12.623, "b": 3.744, "c": 11.638, "beta": 104.1}, "sites": [["Sc", "2a", 0, 0, 0], ["Sc", "4i", 0.1131, 0, 0.4231], ["Sc", "4i", 0.3001, 0, 0.1843], ["Se", "2d", 0, 0.5, 0.5], ["Se", "4i", 0.0391, 0, 0.7853], ["Se", "4i", 0.2586, 0, 0.6456], ["Se", "4i", 0.3417, 0, 0.9498]], "relaxed_in": "r²SCAN", "starting_structure": "a calculated one from the Alexandria database"}, "values": {"sites": {"Sc1": {"Vzz_1e21_V_per_m2": -1.07, "asymmetry": 0.18, "Vzz_axis": "towards a neighbouring Se", "isotope": "45Sc", "quadrupole_coupling_size_MHz": 5.68, "highest_NQR_line_MHz": 1.21}, "Sc2": {"Vzz_1e21_V_per_m2": 1.05, "asymmetry": 0.28, "Vzz_axis": "towards a neighbouring Se", "isotope": "45Sc", "quadrupole_coupling_size_MHz": 5.6, "highest_NQR_line_MHz": 1.19}, "Sc3": {"Vzz_1e21_V_per_m2": 2.81, "asymmetry": 0.44, "Vzz_axis": "along c (towards a neighbouring Se)", "isotope": "45Sc", "quadrupole_coupling_size_MHz": 15.0, "highest_NQR_line_MHz": 3.14}, "Se1": {"Vzz_1e21_V_per_m2": -5.29, "asymmetry": 0.0}, "Se2": {"Vzz_1e21_V_per_m2": 4.43, "asymmetry": 0.71}, "Se3": {"Vzz_1e21_V_per_m2": -5.11, "asymmetry": 0.62}, "Se4": {"Vzz_1e21_V_per_m2": -2.93, "asymmetry": 0.32}}}, "ground_state": {"method": "r²SCAN", "program": "dft", "energy_above_hull_meV_per_atom": 67, "magnetic_order": "none"}, "notes_on_the_results": {"notes": ["At Se1, Se2, Se3 and Se4, a coarser mesh of k-points may change the gradient by up to a quarter, or by 0.04 × 10²¹ V/m² where it is small."]}, "run_times": {"this_property": ["r²SCAN single point with electric field gradients, 2 runs (12 atoms): 15 s (400 k-points) and 33 s (750 k-points) on 16 vCPUs (AMD EPYC)."]}}